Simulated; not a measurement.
{"material": "amorphous SiO₂/largely crystalline HfO₂ with an oxide layer of 75% Mg and 25% B", "family": "dipole layers between amorphous silica and largely crystalline hafnia", "design": {"dopant": "Mg", "codopant": "B", "share": 25}, "added_cations_1e14_per_cm2": {"B": 1.81, "Mg": 5.44}, "method": "Learned potentials made this structure. NEP89 quenched the two films, and PET-MAD relaxed them, and then, with every mass set to 25 u, melted the middle of the stack at 5000 K, held it at 3200 K for 4.5 ps, cooled it to 1400 K in 9 ps and then to 100 K, and relaxed it. r²SCAN at 500 eV (PAW, Γ point, dipole correction) then relaxed it for up to 12 steps, towards 0.12 eV/Å. Atoms tagged 0 stayed where the potentials put them, and those tagged 2 moved as one body. The undoped stacks' and crystalline oxides' values were calculated beforehand in the DFT code, with the same PAW files. A threshold shift is the vacuum step of a blank, which is the same stack with a layer of HfO₂, less this stack's.", "check_against_measurements": "This method missed its check: for six elements, differences between mean shifts were 0.32 V off, where 0.25 was allowed and predicting no change gives 0.44. That supports a large change's direction, and not its size. The other quantities are unchecked.", "limits": "There is no silicon channel, gate metal or fixed charge, and the layer was put at the interface by hand. The potentials have no explicit long-range electrostatics. PET-MAD's energies favour large dipoles more than r²SCAN's do, so it probably exaggerates differences between layers. The slab's free faces can set its gap. The melt's height is fixed by an assumed volume for each oxide, which the added thickness mostly repeats.", "note": "This is one small glass. Its step scatters from glass to glass by 0.6 to 1.2 V, depending on the layer, so only the mean of many is a prediction. A state's shares are as the DFT code divides it among the atoms, and another division would give other shares.", "zero_of_the_shifts": "The blank only adds HfO₂ to HfO₂, which should shift nothing, yet its vacuum step lies 0.26 ± 0.05 V from that of the stack with no layer, for an unknown cause. So the zero of these shifts is unsure by about that much, and those from the blank were mostly more negative than the measured ones. This layer's mean shift is negative from the blank and positive from the stack with no layer, so the calculation doesn't show which way it moves a threshold.", "threshold_shift_of_all_cells_V": {"mean": -0.248, "standard_error": 0.075, "cells": 127, "mean_from_the_stack_with_no_layer": 0.017}, "r2SCAN": {"vacuum_step_hafnia_less_silica_eV": -1.277, "slab_gap_eV": 4.177, "highest_filled_state_shares": {"O": 0.95, "Si": 0.01, "Hf": 0.03, "Mg": 0.01, "B": 0.0}, "lowest_empty_state_shares": {"O": 0.38, "Si": 0.0, "Hf": 0.62, "Mg": 0.0, "B": 0.0}, "threshold_shift_V": -0.619, "largest_force_left_eV_per_angstrom": 0.101, "dopants": {"B": {"effective_coordination_number": 2.96, "oxygen_bond_angstrom": 1.378, "share_of_its_oxygens_on_Si": 0.17, "share_of_its_oxygens_on_Hf": 0.83}, "Mg": {"effective_coordination_number": 3.96, "oxygen_bond_angstrom": 2.028, "share_of_its_oxygens_on_Si": 0.45, "share_of_its_oxygens_on_Hf": 0.65}}, "Si_O_Si_bridges": 41, "oxygens_on_one_Si": 14, "O_O_bonds": 0}, "structure_from_the_learned_potentials": {"cell_angstrom": [10.5, 10.5, 28.0], "elements": "O O O O Si Si O Si Si Si Si O O Si O O O O Si O O O Si O O O Si Si O Si Si Si Si O O O O Si O O O Si O Si O O O O Si O O O O O O Si Si O Si O O O O O Si O O O O Si O O Hf O O O O O O O O O O O O O O Hf O Hf O Hf O O Hf O O O O O Hf Hf O Hf O O O O O Hf O Hf Hf Hf O Hf O Hf O Hf O O O O O O Hf Hf Hf O Hf O O O Hf Hf Hf O O O O Hf Hf O O O Mg O Mg O Mg B O Mg O B O Mg Mg O O", "tags": "11100110101111110100100100100100010101110111101110000011010011101010010111211112112221122211221212112121222222211222121212121112221211212112111211111111111111111", "positions_angstrom": [[1.721, 3.51, 10.675], [6.871, 5.97, 10.411], [0.22, 10.281, 14.606], [1.158, 9.436, 7.135], [10.282, 9.322, 7.942], [5.193, 2.988, 12.702], [9.154, 8.207, 11.439], [3.871, 9.848, 6.45], [1.722, 0.338, 14.646], [7.702, 5.45, 6.401], [3.024, 0.794, 8.916], [4.415, 6.971, 10.776], [3.426, 0.757, 17.604], [7.938, 8.711, 12.392], [3.957, 9.344, 11.735], [6.012, 3.923, 11.675], [6.388, 6.367, 6.202], [7.665, 0.542, 14.738], [8.786, 3.986, 8.794], [4.925, 8.612, 6.28], [10.414, 4.127, 8.935], [4.45, 1.598, 8.771], [5.206, 7.167, 6.963], [8.263, 8.081, 13.875], [5.641, 7.363, 8.528], [8.546, 9.056, 5.362], [4.842, 8.024, 12.023], [4.771, 2.083, 7.258], [7.656, 3.997, 5.667], [1.408, 3.559, 9.111], [1.164, 9.407, 5.524], [3.706, 4.853, 7.858], [9.131, 0.048, 5.765], [4.752, 4.972, 9.109], [3.899, 6.18, 6.922], [8.177, 3.724, 10.236], [9.299, 10.493, 7.394], [7.358, 4.674, 11.262], [2.381, 0.444, 13.131], [6.441, 8.215, 11.916], [9.624, 7.906, 7.481], [0.138, 8.357, 10.765], [4.358, 7.452, 13.42], [7.908, 1.449, 16.029], [2.532, 0.429, 10.387], [0.422, 7.996, 5.116], [1.924, 2.085, 8.496], [3.687, 2.79, 12.144], [5.489, 6.3, 9.717], [3.931, 3.467, 7.026], [6.352, 2.299, 7.126], [4.395, 0.877, 6.215], [0.125, 0.099, 5.058], [2.744, 9.601, 5.265], [6.717, 2.528, 16.117], [7.602, 1.129, 13.18], [9.46, 7.758, 5.846], [2.681, 5.345, 12.252], [7.792, 2.586, 6.472], [8.871, 6.288, 5.625], [8.043, 0.447, 17.296], [8.698, 2.25, 13.029], [0.774, 6.991, 10.313], [8.246, 1.367, 5.483], [2.504, 10.075, 11.775], [8.867, 2.793, 7.683], [8.256, 5.242, 12.454], [2.251, 5.004, 8.557], [7.91, 5.144, 8.007], [2.365, 3.756, 12.157], [3.472, 9.816, 8.038], [10.467, 9.421, 9.518], [1.974, 2.408, 17.368], [5.422, 10.069, 18.372], [1.523, 9.474, 22.939], [3.825, 3.695, 16.914], [0.842, 7.912, 17.12], [8.557, 5.986, 19.236], [6.344, 7.53, 18.251], [6.765, 5.975, 22.942], [3.057, 9.308, 19.356], [1.187, 4.358, 17.273], [1.837, 7.723, 21.122], [9.58, 9.478, 22.889], [9.577, 5.982, 22.896], [9.315, 2.337, 16.048], [5.323, 1.921, 18.561], [5.618, 0.726, 22.51], [4.368, 4.233, 20.929], [8.21, 5.979, 21.42], [9.538, 4.324, 14.923], [4.57, 8.013, 18.893], [4.367, 0.726, 20.924], [7.093, 4.228, 21.126], [7.49, 6.108, 17.494], [7.092, 0.727, 21.126], [3.514, 5.953, 18.99], [4.323, 5.986, 22.887], [5.644, 8.639, 15.801], [0.363, 2.546, 18.851], [5.622, 4.227, 22.514], [3.936, 8.105, 15.246], [7.092, 7.727, 21.128], [4.506, 3.857, 18.844], [1.841, 0.726, 21.122], [9.62, 0.727, 20.936], [9.579, 2.477, 22.891], [6.766, 9.477, 22.942], [1.838, 4.229, 21.116], [2.955, 9.475, 21.406], [4.324, 9.478, 22.879], [9.764, 0.78, 18.811], [1.978, 9.594, 17.688], [0.375, 0.725, 22.517], [9.619, 4.229, 20.937], [5.617, 7.726, 22.514], [7.066, 5.581, 15.514], [0.376, 4.226, 22.518], [8.685, 7.767, 16.988], [0.373, 7.724, 22.52], [0.424, 9.509, 19.099], [1.522, 5.972, 22.94], [8.368, 9.547, 19.315], [1.522, 2.479, 22.933], [1.29, 3.625, 13.337], [0.788, 0.685, 17.372], [8.644, 6.054, 14.152], [2.958, 5.977, 21.409], [8.208, 9.477, 21.418], [4.325, 2.478, 22.878], [10.149, 4.407, 18.871], [6.766, 2.477, 22.938], [0.005, 6.713, 14.325], [3.406, 7.936, 17.296], [8.21, 2.477, 21.416], [9.842, 7.874, 18.758], [2.957, 2.478, 21.404], [2.782, 6.28, 15.49], [8.313, 2.211, 19.345], [9.62, 7.724, 20.936], [0.604, 6.19, 18.964], [2.084, 6.208, 17.397], [5.584, 4.061, 15.886], [4.367, 7.725, 20.926], [6.033, 4.764, 17.855], [2.901, 2.775, 19.247], [7.007, 9.129, 17.115], [1.84, 1.81, 15.347], [10.303, 2.604, 14.002], [5.019, 3.823, 14.069], [6.895, 0.825, 19.075], [9.245, 3.736, 16.074], [6.048, 1.627, 12.909], [1.627, 5.612, 13.975], [1.219, 9.094, 11.774], [4.656, 0.749, 18.195], [7.874, 10.309, 12.294], [10.096, 8.506, 15.064], [2.429, 6.179, 10.544], [8.919, 4.421, 17.224], [2.614, 9.676, 15.471]]}, "structure_after_r2SCAN": {"cell_angstrom": [10.5, 10.5, 28.0], "elements": "O O O O Si Si O Si Si Si Si O O Si O O O O Si O O O Si O O O Si Si O Si Si Si Si O O O O Si O O O Si O Si O O O O Si O O O O O O Si Si O Si O O O O O Si O O O O Si O O Hf O O O O O O O O O O O O O O Hf O Hf O Hf O O Hf O O O O O Hf Hf O Hf O O O O O Hf O Hf Hf Hf O Hf O Hf O Hf O O O O O O Hf Hf Hf O Hf O O O Hf Hf Hf O O O O Hf Hf O O O Mg O Mg O Mg B O Mg O B O Mg Mg O O", "tags": "11100110101111110100100100100100010101110111101110000011010011101010010111211112112221122211221212112121222222211222121212121112221211212112111211111111111111111", "positions_angstrom": [[1.807, 3.552, 10.681], [6.85, 5.92, 10.439], [0.29, 10.083, 14.686], [1.158, 9.436, 7.135], [10.282, 9.322, 7.942], [5.235, 2.902, 12.766], [9.184, 8.161, 11.472], [3.871, 9.848, 6.45], [1.781, 0.168, 14.721], [7.702, 5.45, 6.401], [3.031, 0.791, 8.935], [4.416, 6.926, 10.802], [3.499, 0.592, 17.702], [7.964, 8.6, 12.453], [4.012, 9.324, 11.679], [6.029, 3.824, 11.704], [6.388, 6.367, 6.202], [7.67, 0.416, 14.841], [8.786, 3.986, 8.794], [4.925, 8.612, 6.28], [10.417, 4.098, 8.973], [4.45, 1.598, 8.771], [5.206, 7.167, 6.963], [8.298, 7.924, 13.916], [5.641, 7.363, 8.528], [8.546, 9.056, 5.362], [4.849, 7.994, 12.04], [4.771, 2.083, 7.258], [7.656, 3.997, 5.667], [1.423, 3.556, 9.126], [1.164, 9.407, 5.524], [3.706, 4.853, 7.858], [9.131, 0.048, 5.765], [4.763, 4.967, 9.098], [3.899, 6.18, 6.922], [8.166, 3.702, 10.229], [9.299, 10.493, 7.394], [7.345, 4.619, 11.28], [2.433, 0.305, 13.202], [6.456, 8.12, 11.983], [9.624, 7.906, 7.481], [0.156, 8.315, 10.768], [4.285, 7.47, 13.43], [7.947, 1.309, 16.138], [2.558, 0.432, 10.418], [0.422, 7.996, 5.116], [1.922, 2.071, 8.524], [3.719, 2.718, 12.219], [5.488, 6.292, 9.719], [3.931, 3.467, 7.026], [6.352, 2.299, 7.126], [4.395, 0.877, 6.215], [0.125, 0.099, 5.058], [2.744, 9.601, 5.265], [6.77, 2.406, 16.232], [7.626, 1.017, 13.286], [9.46, 7.758, 5.846], [2.705, 5.282, 12.352], [7.792, 2.586, 6.472], [8.871, 6.288, 5.625], [8.091, 0.287, 17.391], [8.742, 2.119, 13.158], [0.78, 6.934, 10.342], [8.246, 1.367, 5.483], [2.549, 10.031, 11.784], [8.867, 2.793, 7.683], [8.238, 5.158, 12.496], [2.251, 5.004, 8.557], [7.91, 5.144, 8.007], [2.404, 3.691, 12.202], [3.472, 9.816, 8.038], [10.468, 9.376, 9.522], [2.042, 2.243, 17.468], [5.489, 9.894, 18.447], [1.618, 9.294, 23.05], [3.894, 3.52, 17.019], [0.907, 7.742, 17.234], [8.631, 5.814, 19.341], [6.421, 7.365, 18.388], [6.861, 5.795, 23.053], [3.142, 9.136, 19.463], [1.252, 4.194, 17.373], [1.933, 7.543, 21.233], [9.676, 9.298, 23.0], [9.672, 5.803, 23.007], [9.358, 2.188, 16.152], [5.396, 1.742, 18.681], [5.713, 0.546, 22.621], [4.463, 4.053, 21.04], [8.305, 5.799, 21.531], [9.575, 4.173, 15.004], [4.628, 7.816, 18.996], [4.463, 0.546, 21.035], [7.188, 4.048, 21.237], [7.556, 5.949, 17.603], [7.188, 0.547, 21.237], [3.578, 5.793, 19.1], [4.419, 5.806, 22.998], [5.718, 8.352, 15.885], [0.436, 2.377, 18.953], [5.717, 4.047, 22.624], [3.983, 7.934, 15.33], [7.187, 7.547, 21.239], [4.584, 3.672, 18.948], [1.936, 0.546, 21.233], [9.715, 0.547, 21.047], [9.675, 2.297, 23.002], [6.862, 9.297, 23.053], [1.933, 4.05, 21.227], [3.051, 9.295, 21.517], [4.42, 9.298, 22.99], [9.846, 0.609, 18.914], [2.055, 9.426, 17.797], [0.47, 0.545, 22.628], [9.714, 4.05, 21.048], [5.712, 7.546, 22.625], [7.136, 5.431, 15.614], [0.471, 4.046, 22.628], [8.749, 7.61, 17.086], [0.468, 7.544, 22.631], [0.508, 9.338, 19.211], [1.617, 5.792, 23.051], [8.449, 9.376, 19.418], [1.618, 2.299, 23.044], [1.309, 3.495, 13.356], [0.859, 0.512, 17.475], [8.668, 5.899, 14.218], [3.053, 5.797, 21.52], [8.303, 9.297, 21.529], [4.42, 2.298, 22.989], [10.222, 4.235, 18.97], [6.862, 2.297, 23.048], [0.027, 6.559, 14.425], [3.467, 7.771, 17.393], [8.305, 2.297, 21.527], [9.919, 7.709, 18.865], [3.052, 2.298, 21.515], [2.85, 6.112, 15.583], [8.392, 2.033, 19.453], [9.715, 7.544, 21.047], [0.682, 6.019, 19.078], [2.145, 6.044, 17.512], [5.635, 3.934, 15.975], [4.462, 7.546, 21.037], [6.078, 4.629, 17.946], [2.976, 2.605, 19.348], [7.045, 8.947, 17.21], [1.853, 1.648, 15.422], [10.374, 2.45, 14.109], [5.104, 3.736, 14.141], [6.972, 0.637, 19.185], [9.296, 3.59, 16.166], [6.084, 1.54, 12.991], [1.656, 5.47, 14.081], [1.267, 9.049, 11.747], [4.729, 0.578, 18.292], [7.885, 10.198, 12.4], [10.099, 8.346, 15.17], [2.422, 6.111, 10.633], [8.991, 4.274, 17.319], [2.69, 9.532, 15.561]]}, "run_times": ["melt and quench of 2 cells with the learned potential PET-MAD, 64 runs (161 atoms): 2,740 to 5,607 s each on 4 vCPUs (AMD EPYC, Intel Xeon).", "r²SCAN relaxation, 128 runs (161 atoms): 110 to 922 s each on 16 vCPUs (AMD EPYC, Intel Xeon).", "HSE06 single point, 4 runs (161 atoms): 529 to 701 s each on 16 vCPUs (AMD EPYC, Intel Xeon)."]}